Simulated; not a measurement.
{"formula": "C11H6Cl2FN", "space_group": "P-1", "property": "orbital make-up of the electronic states", "method": {"name": "r²SCAN+rVV10, with Löwdin's projections of the states", "program": "our DFT code", "known_error": "In our tests on 61 crystals, our DFT code and VASP agreed within 0.05 eV on a centre and 1 point on a share nine times in ten, but another choice of orbitals often changes a share by 10 to 60% of itself, and typically moves a centre by 0.1 eV, or by 0.3 for an early metal's d and 0.7 for a metal's p."}, "notes": ["Our DFT code projects the states on free atoms' orbitals, made orthogonal by Löwdin's method, and our own script averages over energy, so counts and shares are approximate.", "A shell's centre is the mean energy of the middle 80% of its filled states, over all its element's atoms, and its marks are the means around their 10% and 90% points. Its count includes its share of the bonds, so a formally empty shell has one too.", "Energies are from the valence-band top, and states are counted down to −12 eV. A shell may have gaps between its marks, so its centre is a mean and needn't be a level. Weight in a distant band can pull a mark far out, and the centre too.", "The shares of the highest filled and the lowest empty state are means over any states that are degenerate with them. Those within 0.3 eV can differ, since a flatter band nearby can outweigh that state.", "The rest of the states lies in shells that aren't named, such as most elements' outer s, or in no orbital, as between the atoms.", "The remaining notes are on the crystal's structure and ground state.", "In a crystal of molecules, the gap in r²SCAN+rVV10 was typically 35 to 45% narrower than by G₀W₀ in our tests."], "caution": "Some of these results are doubtful; see the notes after them.", "values": {"filled_shells": {"C 2p": {"electrons_per_atom": 2.7, "centre_eV": -4.98, "lower_mark_eV": -9.7, "upper_mark_eV": -0.9}, "H 1s": {"electrons_per_atom": 0.7, "centre_eV": -5.87, "lower_mark_eV": -10.0, "upper_mark_eV": -3.3}, "N 2p": {"electrons_per_atom": 3.6, "centre_eV": -3.81, "lower_mark_eV": -9.9, "upper_mark_eV": -1.1}, "Cl 3p": {"electrons_per_atom": 5.0, "centre_eV": -3.21, "lower_mark_eV": -6.5, "upper_mark_eV": -1.2}, "F 2p": {"electrons_per_atom": 5.3, "centre_eV": -5.94, "lower_mark_eV": -9.2, "upper_mark_eV": -3.6}}, "shares_within_0.3_eV_of_the_valence_band_top_percent": {"C 2p": 84, "Cl 3p": 11, "F 2p": 2, "N 2p": 1, "the rest": 1}, "shares_within_0.3_eV_of_the_conduction_band_bottom_percent": {"C 2p": 81, "N 2p": 9, "F 2p": 1, "Cl 3p": 1, "the rest": 6}, "shares_of_the_highest_filled_state_percent": {"C 2p": 81, "Cl 3p": 15, "F 2p": 2, "N 2p": 1, "the rest": 1}, "shares_of_the_lowest_empty_state_percent": {"C 2p": 78, "N 2p": 11, "Cl 3p": 2, "F 2p": 1, "the rest": 8}}, "structure": {"cell": {"a": 3.716, "b": 11.001, "c": 11.929, "alpha": 102.2, "beta": 95.8, "gamma": 91.03}, "sites": [["C", "2i", 0.0762, 0.0543, 0.3115], ["C", "2i", 0.0779, 0.8263, 0.2123], ["C", "2i", 0.0886, 0.4295, 0.8123], ["C", "2i", 0.0832, 0.6396, 0.291], ["C", "2i", 0.0901, 0.2456, 0.8913], ["C", "2i", 0.1409, 0.178, 0.3088], ["C", "2i", 0.1526, 0.96, 0.2191], ["C", "2i", 0.1704, 0.3714, 0.9036], ["C", "2i", 0.1695, 0.7662, 0.3032], ["C", "2i", 0.2812, 0.2004, 0.2114], ["C", "2i", 0.2889, 0.997, 0.1263], ["H", "2i", 0.0412, 0.9686, 0.6158], ["H", "2i", 0.0837, 0.2538, 0.3781], ["H", "2i", 0.1542, 0.5273, 0.8194], ["H", "2i", 0.165, 0.2008, 0.9625], ["H", "2i", 0.3003, 0.4241, 0.9852], ["H", "2i", 0.3517, 0.9285, 0.0518], ["N", "2i", 0.3535, 0.116, 0.1226], ["Cl", "2i", 0.1899, 0.5665, 0.4038], ["Cl", "2i", 0.4026, 0.8462, 0.4311], ["F", "2i", 0.3519, 0.3187, 0.2043]], "relaxed_in": "r²SCAN+rVV10", "starting_structure": "a measured one from the Crystallography Open Database"}, "ground_state": {"method": "r²SCAN+rVV10", "program": "our DFT code", "energy_above_hull_meV_per_atom": 305, "magnetic_order": "none"}, "notes_on_the_results": {"notes": ["What a shell has below the lowest energy that is counted, as in the 2s bands of N, O and F, is left out, so its count can be short. That limit may run through a band here, so the marks and centres of H 1s may depend on it.", "The remaining notes are on the crystal's structure and ground state.", "Its volume ends 7% smaller than in the measured structure from which it began. The calculation leaves out thermal and zero-point expansion."]}, "run_times": {"this_property": ["Our DFT code, r²SCAN+rVV10 single point with density of states (42 atoms, 63 k-points, 450-point k-mesh for the density of states): 99 s on 16 vCPUs (AMD EPYC)."]}}